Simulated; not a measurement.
{"formula": "Pd3Au2In4", "space_group": "C2/m", "property": "plasma frequency and Fermi velocity", "method": {"name": "r²SCAN", "program": "The DFT code and BoltzTraP2 26.3.1", "known_error": "In our tests on 28 metals, its plasma frequencies missed the measured ones by 13% in the median and were mostly too high, most of all in the magnets Fe and FeSn, at 1.7 and 2.6 times the measured."}, "notes": ["BoltzTraP2 interpolated the bands from 2731 irreducible k-points. The sums over the Fermi surface are at 300 K, without spin–orbit coupling. The plasma frequency is Drude's, unscreened. All electrons are taken to have one mean free path λ, which isn't calculated. Correlations that make electrons heavier are left out."], "values": {"plasma_frequency_eV": 5.77, "rms_fermi_velocity_1e5_m_per_s": 9.16, "resistivity_times_mean_free_path_1e-16_ohm_m2": 14.4, "lowest_plasma_frequency_eV": 4.85, "highest_plasma_frequency_eV": 6.59, "resistivity_times_mean_free_path_along_best_axis_1e-16_ohm_m2": 12.4, "resistivity_times_mean_free_path_along_worst_axis_1e-16_ohm_m2": 18.4}, "structure": {"cell": {"a": 10.011, "b": 3.313, "c": 10.723, "beta": 108.66}, "sites": [["Pd", "2a", 0, 0, 0], ["Pd", "4i", 0.3726, 0, 0.3876], ["Au", "4i", 0.33, 0, 0.7966], ["In", "4i", 0.0989, 0, 0.396], ["In", "4i", 0.3624, 0, 0.1249]], "relaxed_in": "r²SCAN", "starting_structure": "a calculated one from the Alexandria database"}, "ground_state": {"method": "r²SCAN", "program": "dft", "energy_above_hull_meV_per_atom": 66, "magnetic_order": "none"}, "notes_on_the_results": {"notes": ["The plasma frequency is 6.59 eV at 7° from [10−1], 5.72 along b and 4.85 at 11° from [101], with a root mean square of 5.77. On their own k-mesh, these sums have 0.28 states per eV and atom at the Fermi level.", "The resistivity times λ is 12.4 × 10⁻¹⁶ Ω m² at 2° from [10−1], 13.6 along b and 18.4 at 2° from [101], with a harmonic mean of 14.4."]}, "run_times": {"this_property": ["r²SCAN single point with band energies, 9 runs (9 atoms, 288 k-points): from 7 s (bands at 132 k-points) to 24 s (bands at 320 k-points) on 16 vCPUs (AMD EPYC), summing to 2.9 min.", "BoltzTraP2, band interpolation and Boltzmann transport, 4 runs (9 atoms, 6 bands): from 15 s (392 irreducible k-points) to 44 s (2,731 irreducible k-points) on 4 vCPUs (Intel Xeon), summing to 92 s.", "Together these used 52 vCPU-minutes."]}}